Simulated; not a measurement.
{"formula": "CsK(H6TeO6)(SO4)", "space_group": "P2_1/c", "property": "elastic stiffness", "method": {"name": "r²SCAN, from the stresses under strains of about 1% with the atoms relaxed, at 0 K", "program": "dft", "known_error": "In our tests of r²SCAN on semiconductors and insulators without moments, the bulk modulus was typically 6% from the measured one (167 crystals), and the shear modulus 4%, mostly too high (57)."}, "notes": ["The constants are the independent ones, in Voigt's notation, with x along a and y in the plane of a and b.", "The first three moduli are a polycrystal's, as Hill's means of Reuss's and Voigt's bounds, and they give the sound speeds and the Debye temperature. The hydrostatic bulk modulus is a single crystal's, in the limit of zero pressure. The minimum conductivity is Cahill's estimate of what vibrations alone would carry in the same solid fully disordered, at high temperature, and isn't the crystal's.", "An elastically stable crystal can still have unstable vibrations.", "The values leave out spin–orbit coupling.", "The remaining notes are on the crystal's structure and ground state.", "The gap in r²SCAN is typically 20 to 30% too narrow, by our tests."], "structure": {"cell": {"a": 12.594, "b": 6.574, "c": 15.12, "beta": 126.33}, "sites": [["Cs", "4e", 0.002, 0.2215, 0.1361], ["K", "4e", 0.4673, 0.2081, 0.3489], ["H", "4e", 0.0512, 0.2362, 0.4305], ["H", "4e", 0.2509, 0.5155, 0.8824], ["H", "4e", 0.2541, 0.036, 0.8677], ["H", "4e", 0.2942, 0.5631, 0.6078], ["H", "4e", 0.3115, 0.5186, 0.1416], ["H", "4e", 0.476, 0.7007, 0.4119], ["Te", "4e", 0.2891, 0.2421, 0.5167], ["S", "4e", 0.2238, 0.7474, 0.2292], ["O", "4e", 0.091, 0.7005, 0.1982], ["O", "4e", 0.1296, 0.2422, 0.007], ["O", "4e", 0.1963, 0.115, 0.8789], ["O", "4e", 0.2243, 0.7335, 0.1311], ["O", "4e", 0.2371, 0.5144, 0.9404], ["O", "4e", 0.2632, 0.5445, 0.7753], ["O", "4e", 0.3202, 0.5971, 0.3129], ["O", "4e", 0.358, 0.0131, 0.1028], ["O", "4e", 0.3709, 0.0925, 0.6519], ["O", "4e", 0.4469, 0.2304, 0.5238]], "relaxed_in": "r²SCAN", "starting_structure": "a calculated one from the Materials Project"}, "values": {"bulk_modulus_GPa": 29.0, "shear_modulus_GPa": 11.9, "young_modulus_GPa": 31.5, "poisson_ratio": 0.32, "elastically_stable": true, "elastic_constants_GPa": {"C11": 41.0, "C12": 23.1, "C13": 28.1, "C22": 35.7, "C23": 20.8, "C33": 44.0, "C44": 15.6, "C55": 18.2, "C66": 15.2, "C15": 0.7, "C25": -4.8, "C35": 1.3, "C46": -3.8}, "density_g_per_cm3": 3.28, "hydrostatic_bulk_modulus_GPa": 28.5, "bulk_modulus_bounds_GPa": [28.5, 29.4], "shear_modulus_bounds_GPa": [10.8, 13.0], "universal_anisotropy_index": 1.1, "bulk_over_shear_modulus": 2.43, "young_moduli_along_x_y_z_GPa": [19.1, 20.1, 23.4], "linear_compressibilities_along_x_y_z_per_TPa": [7.96, 18.2, 8.94], "longitudinal_sound_speed_km_per_s": 3.7, "transverse_sound_speed_km_per_s": 1.91, "mean_sound_speed_km_per_s": 2.14, "debye_temperature_K": 273, "minimum_lattice_thermal_conductivity_W_per_m_K": 0.77}, "ground_state": {"method": "r²SCAN", "program": "dft", "energy_above_hull_meV_per_atom": 0, "magnetic_order": "none"}, "notes_on_the_results": {"notes": ["The remaining notes are on the crystal's structure and ground state.", "The crystal's relaxation began in space group Pc with 80 atoms in the primitive cell, and ended within 0.03 Å of the higher symmetry of space group P2_1/c."]}, "run_times": {"this_property": ["r²SCAN relaxation in a fixed cell for the elastic constants, 9 runs (80 atoms, 24 k-points): from 19 s (1 step) to 6.0 min (7 steps) on 16 vCPUs, summing to 28 min."]}}